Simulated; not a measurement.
{"step": "Al(hfac)Cl2* → AlCl2* + hfac*", "abbreviations": {"hfac": "hexafluoroacetylacetonate, C5HO2F6"}, "face": "η₂-CuAl(001)", "about": "Part of a network of reactions for the thermal atomic layer deposition of CuAl on itself. The slab was cut from the crystal at rev-vdW-DF2's lattice (a = 12.064, b = 4.085, c = 6.914 Å), and is 11.3 Å thick, with its lowest 70% of atoms held and Al and Cu outermost. That cell is monoclinic, with β = 124.9°. In rev-vdW-DF2 it had the lowest surface energy of 43 endings of 6 low-index faces that aren't polar, each in its smallest cell, at chemical potentials midway between those of the film's equilibria with its two neighbouring solids. In rev-vdW-DF2's tests of this slab with Cl, CO and an adatom, a finer k-mesh than the energies' moved an energy of adsorption by up to 0.02 eV (1.6%), a wider cell (where the site was the same) by 0.01 eV (1.1%), and more held layers by 0.05 eV (3.6%), where the percentages are of those energies' mean size. The film is taken to be this form of the crystal, though it may grow in another, or be amorphous.", "method": "Plane-wave PAW DFT in our DFT code. rev-vdW-DF2 made the structures and vibrations, from starts that learned potentials proposed, and r²SCAN+rVV10, optB88-vdW and RPBE are single points on those structures. optB88-vdW is close kin to rev-vdW-DF2, so their agreement shows little, and RPBE has no dispersion, so it binds large fragments too weakly. A star marks what is adsorbed. Each fragment is alone in its cell on a clean face, where a film that grows is crowded and rough. Energies are electronic, with no zero-point energy unless they say so. The slab is Al72Cu66, with its lowest 96 atoms held, in a cell of 1.48 nm² by 30 Å, with a dipole correction. Its k-mesh is 2×2 shifted for structures and 3×3 shifted for energies, which are extrapolated from a Gaussian smearing of 0.2 eV. Each energy had a search for lower electronic states. rev-vdW-DF2's also tested for a magnet, and the other methods have spin only where it found one. Wavenumbers are with the slab held still, so by the reduced mass the stretch of a bond to one of its atoms is too low, by up to about half where that atom is much the lighter. Reactants and products are each at their lowest found, and apart, from runs that aren't among those timed here. Free molecules and solids were relaxed in rev-vdW-DF2 too, in cells and meshes of their own, and each method has one cutoff for them and the slab. Atoms count as bonded within 1.22 times the sum of their covalent radii plus 0.1 Å, and hollows of different stacking aren't told apart.", "search": "The learned potential PET-MAD began 32 scans, and refined the lowest, which it also tried at 24 other places. Another learned potential climbed from 32 copies of the lowest tops. DFT tried 2 of the lowest paths, and a lower one may exist. Moves between sites and conformers are taken to be faster than the step. One calculator jumped between all these structures, which is the likely cause of any warning on its trajectory's energy.", "known_errors": ["Against 15 barriers of small molecules on Ru, Rh, Ir and NiAl, derived from measurements (three are those of functionals that match molecular beams, one of them RPBE), the mean absolute error was 0.41 eV (46% of the mean size) in rev-vdW-DF2, 0.50 (55%) in r²SCAN+rVV10, 0.35 (39%) in optB88-vdW and 0.16 (18%) in RPBE. On average rev-vdW-DF2 put the 7 from the gas 0.56 eV (77%) too low, the 5 splittings on the surface 0.29 eV (31%) too low and the 3 recombinations 0.28 eV (22%) too high. In rev-vdW-DF2, 29 differences between them of over 0.2 eV (0.87 on average) were 58% off, and 86% had the right sign. So rev-vdW-DF2 missed our pass mark (0.2 eV and 25%, with differences under 50% off and 85% right in sign). RPBE met it. Trends between faces are barely tested. No measured case had a halogen, a precursor or a large ligand, or was on Mo or a silicide.", "In all 26 whole reactions that were checked against tabulated enthalpies (of metal halides, carbonyls and RuO₄), all four methods put the way from the gaseous precursor to the film too far uphill, by a mean 1.6 to 1.9 eV a molecule (47% to 57% of the mean size). Their spread doesn't show this error, and how it's shared among the steps is unknown.", "A random 162 steps were searched again on PET-MAD alone, about three times as hard and from another seed. In rev-vdW-DF2 its top was over 0.1 eV lower (about 14% of a typical barrier) in 24, and that much higher in 11. Only 10 of the lower ones were converged saddles that lead to the products, and those were at most 0.5 eV lower.", "As a test of the program alone, VASP made r²SCAN+rVV10 single points on the same structures for 1099 steps of smaller fragments without spin. Its barriers differed from our DFT code's by a mean 0.004 eV (0.6% of their mean size), and by at most 0.03."], "outcome": "The top is a saddle that was converged on DFT's forces, with a negative curvature along its mode. DFT relaxations from its two sides gave the structures before and after it. Those could stop at 0.05 eV/Å, so either may be a shelf and no true minimum.", "top_above_the_reactants_eV": {"rev-vdW-DF2": 1.51, "r²SCAN+rVV10": 1.67, "optB88-vdW": 1.49, "RPBE": 1.17, "range": "0.50 eV, 34% of their mean size (0.18 eV without RPBE)"}, "top_above_the_free_molecule_eV": {"rev-vdW-DF2": -1.63, "r²SCAN+rVV10": -1.69, "optB88-vdW": -1.93, "RPBE": 0.07, "range": "2.00 eV, 150% of their mean size (0.30 eV without RPBE)", "signs": "differ, but only by RPBE's"}, "reaction_energy_eV": {"rev-vdW-DF2": 0.75, "r²SCAN+rVV10": 0.94, "optB88-vdW": 0.75, "RPBE": 0.53, "range": "0.41 eV, 55% of their mean size (0.19 eV without RPBE)", "signs": "agree"}, "rates": {"about": "By transition-state theory, at kT/h over the highest in free energy of the top and the two sides, with no tunnelling, diffusion or count of equivalent paths. Where two fragments meet, a constant is per site, and is to be multiplied by both coverages. The adsorbate's atoms vibrate harmonically on a rigid slab, with imaginary modes and those under 50 cm⁻¹ raised to that, which understates the entropy of what is loosely bound.", "°C": [200, 300, 400], "forward": {"rev-vdW-DF2_zero_point_change_to_the_top_eV": -0.06, "rev-vdW-DF2_prefactor_over_the_top_at_300_°C_per_s": "2.8e+13", "log10_rate_constant_per_s": {"rev-vdW-DF2": [-2.0, 0.7, 2.7], "r²SCAN+rVV10": [-3.7, -0.7, 1.5], "optB88-vdW": [-1.9, 0.8, 2.8], "RPBE": [1.5, 3.7, 5.2], "range": [5.2, 4.4, 3.7], "range_without_RPBE": [1.8, 1.5, 1.3]}}, "backward": {"rev-vdW-DF2_zero_point_change_to_the_top_eV": -0.03, "rev-vdW-DF2_prefactor_over_the_top_at_300_°C_per_s": "1.2e+13", "log10_rate_constant_per_s": {"rev-vdW-DF2": [5.3, 6.6, 7.6], "r²SCAN+rVV10": [5.6, 6.9, 7.9], "optB88-vdW": [5.4, 6.8, 7.8], "RPBE": [6.5, 7.7, 8.5], "range": [1.2, 1.1, 0.9], "range_without_RPBE": [0.3, 0.3, 0.3]}}, "from_the_gas": {"about": "Of an ideal gas that is trapped at every collision, and then either leaves or takes this step, on 15 sites a nm².", "collisions_per_site_and_s_at_10_Pa": [4600.0, 4200.0, 3900.0], "log10_chance_per_collision": {"rev-vdW-DF2": [0.0, 0.0, 0.0], "r²SCAN+rVV10": [0.0, 0.0, 0.0], "optB88-vdW": [0.0, 0.0, 0.0], "RPBE": [-6.2, -6.0, -5.8], "range": [6.2, 6.0, 5.8], "range_without_RPBE": [0.0, 0.0, 0.0]}}}, "in_rev-vdW-DF2": {"apart": {"Al(hfac)Cl2*": "Al to 1 Al and 1 Cu; Cl to 1 Al; O to 1 Al (×2); C to 1 Al", "AlCl2*": "Al to 3 Al and 2 Cu; Cl to 1 Al (×2)", "hfac*": "O to 1 Al (×2); C to 1 Al"}, "along_the_path": {"before": {"eV_against_the_top_on_the_structures_mesh": -1.49, "parting_Al1–O4_Å": 1.91, "bonded": "Al to 1 Al and 1 Cu; Cl to 1 Al; O to 1 Al (×2); C to 1 Al"}, "top": {"eV_against_the_top_on_the_structures_mesh": 0.0, "parting_Al1–O4_Å": 4.89, "bonded": "Al to 2 Al and 2 Cu; Cl to 1 Al; O to 1 Al (×2); C to 1 Al; F to 1 Al"}, "after": {"eV_against_the_top_on_the_structures_mesh": -0.37, "parting_Al1–O4_Å": 5.55, "bonded": "Al to 1 Al and 1 Cu; Cl to 1 Al; O to 1 Al (×2); C to 1 Al; F to 1 Al"}}, "at_the_top": {"bonds_to_the_slab_Å": {"Al1–Al(s)": [2.55, 2.75], "Al1–Cu(s)": [2.79, 2.83], "Cl3–Al(s)": [2.44], "O4–Al(s)": [1.78], "C8–Al(s)": [2.14], "O9–Al(s)": [1.76], "F11–Al(s)": [2.09]}, "own_bonds_Å": {"Al1–Cl2": 2.11, "Al1–Cl3": 2.24, "O4–C5": 1.34, "C5–C6": 1.36, "C6–C8": 1.5, "C8–O9": 1.4, "C8–C10": 1.51, "C10–F11": 1.5, "C10–F12": 1.33, "C10–F13": 1.34, "C5–C14": 1.52, "C14–F15": 1.38, "C14–F16": 1.35, "C14–F17": 1.35}, "bader_charge_e": -2.84, "bader_charges_e": {"Al1": 1.27, "Cl2": -0.8, "Cl3": -0.85, "O4": -1.34, "C5": 0.61, "C6": -0.05, "C8": 0.11, "O9": -1.3, "C10": 1.58, "F11": -0.7, "F12": -0.61, "F13": -0.64, "C14": 1.7, "F15": -0.65, "F16": -0.62, "F17": -0.63}, "work_function_eV": {"clean": 4.1, "with_it": 5.08}, "d_band_centre_of_the_bonded_atoms_when_clean_eV": -3.42, "largest_move_of_a_slab_atom_Å": 0.43, "wavenumbers_cm-1": "89i 28 34 42 43 52 61 67 75 85 90 110 149 158 161 189 210 226 262 282 295 335 353 373 386 412 467 470 499 510 522 576 607 652 659 709 740 811 828 881 979 1017 1058 1113 1142 1152 1190 1243 1335 1595 3102", "structure_Å": "Al1 0.00 0.00 2.06; Cl2 -1.00 -0.36 3.88; Cl3 2.11 0.66 2.44; O4 3.19 3.70 1.91; C5 3.46 4.76 2.69; C6 2.80 5.95 2.76; H7 3.21 6.69 3.44; C8 1.56 6.34 2.00; O9 0.71 5.26 1.73; C10 0.80 7.36 2.80; F11 -0.30 8.00 1.99; F12 0.12 6.91 3.85; F13 1.53 8.42 3.18; C14 4.63 4.51 3.61; F15 5.78 4.22 2.91; F16 4.40 3.44 4.41; F17 4.93 5.56 4.41; Al(s) 1.75 0.63 0.02; Cu(s) 0.81 -1.79 0.07; Cu(s) -0.44 1.96 0.07; Al(s) -1.21 -0.38 -0.15; Al(s) 3.72 3.50 0.23; Al(s) 2.37 7.22 0.23; Al(s) 0.34 4.49 0.20; Al(s) -1.03 8.25 0.05"}}, "notes": ["Whatever has over nine atoms other than H is in a wider cell than the rest. Each energy is taken against its own cell's clean slab.", "No barrier was sought between the gas and its adsorbed state."], "run_times": ["a search for a fragment's poses with the learned potential PET-MAD (155 atoms): 1,604 s on 16 vCPUs (AMD EPYC).", "a search for a step's saddles with the learned potential PET-MAD (155 atoms): 2,297 s on 16 vCPUs (Intel Xeon).", "rev-vdW-DF2 search for a saddle and its ends in our DFT code, with the learned potential PET-MAD choosing the steps, 2 runs (155 atoms): 342 to 6,556 s each on 16 vCPUs (AMD EPYC, Intel Xeon).", "rev-vdW-DF2 relaxation of a slab in our DFT code (138 atoms): 83 s on 16 vCPUs (AMD EPYC).", "rev-vdW-DF2 single point on a slab in our DFT code, with a search for lower electronic states, 2 runs (138 atoms): 58 to 892 s each on 16 vCPUs (AMD EPYC, Intel Xeon).", "r²SCAN+rVV10 single point on a slab in our DFT code, with a search for lower electronic states, 2 runs (138 to 155 atoms): 311 to 459 s each on 16 vCPUs (AMD EPYC).", "optB88-vdW single point on a slab in our DFT code, with a search for lower electronic states, 2 runs (138 to 155 atoms): 155 to 238 s each on 16 vCPUs (AMD EPYC, Intel Xeon).", "RPBE single point on a slab in our DFT code, with a search for lower electronic states, 2 runs (138 to 155 atoms): 144 to 166 s each on 16 vCPUs (Intel Xeon).", "searches for saddles and their ends with a learned potential, and not DFT (155 atoms): 23 s on one shared H100.", "a run of our DFT code that needed more memory (155 atoms): 968 s on 16 vCPUs (AMD EPYC).", "rev-vdW-DF2 single point on a slab in our DFT code, with a search for lower electronic states (155 atoms): 373 s on 32 vCPUs (AMD EPYC).", "rev-vdW-DF2 force constants of an adsorbate by finite differences in our DFT code, 3 runs (155 atoms): 1,236 to 2,584 s each on 16 vCPUs (AMD EPYC, Intel Xeon)."]}